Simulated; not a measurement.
{"formula": "Ba2ZnPuS5", "space_group": "Cmc2_1", "property": "relaxed structure and formation energy", "method": {"name": "r²SCAN+rVV10", "program": "dft", "known_error": "On compounds of Pa to Cm in our tests, with or without rVV10, it missed over 50 measured formation enthalpies by 0.07 to 0.08 eV per atom and 147 volumes by 2.2% on average."}, "notes": ["A learned potential took the relaxation's first steps, and DFT finished it. No distortion of lower symmetry was looked for, except any that an order of spins or orbitals brings, so the crystal may be unstable against one.", "The values with spin–orbit coupling rest on a further run, with no atom moved and the spins started along c. All the others leave it out. With Pa to Cm we haven't tested the coupling's effect on the formation energy against measurement, and it can differ much between functionals and between programs.", "The hull is built from a list of measured and predicted phases of these elements, in the same method. Most of those were relaxed by a learned potential and then loosely by DFT, which in a few left the potential's cell as it was.", "In our tests the cohesive energies of Th to Cm missed by up to 1 eV per atom.", "The density takes Pu's mass number as 244.", "A label such as Ba1 counts that element's sites, in the structure's order.", "Our list of phases has no other structure of this formula, so none was compared.", "A partly filled 5f shell has several states in r²SCAN, and a calculation can end in one that is up to 0.1 eV per atom above the lowest, with another gap and another ranking of the magnetic orders.", "The moments on plutonium are the spins alone, without the orbital moment, which opposes the spin and is usually as large or larger. The real moments on plutonium, and their order, may be quite different, or they may vanish. With five 5f electrons plutonium's real moment is about 1 μB at most, and with six it is zero, so a larger spin here doesn't mean a larger real moment.", "Plutonium has no stable isotope, so this crystal is radioactive.", "With spin–orbit coupling a gap in r²SCAN+rVV10 is usually too narrow, so it needn't be nearer the real one than the gap without.", "r²SCAN+rVV10 can choose the wrong magnetic order, or give one to a crystal that really has none."], "values": {"formation_energy_eV_per_atom": -1.939, "energy_above_hull_meV_per_atom": 5, "cohesive_energy_eV_per_atom": 4.74, "band_gap_eV": 0.69, "gap_is_direct": false, "least_direct_gap_eV": 0.88, "density_g_per_cm3": 5.32, "volume_Å3_per_atom": 25.82, "magnetic_order": "ferromagnetic", "kind_of_order_is_decided_in_this_method": true, "net_moment_μB_per_formula_unit": 4.0, "formation_energy_with_spin_orbit_eV_per_atom": -1.949, "band_gap_with_spin_orbit_eV": 0.48, "dimensions_of_bonding": 3, "is_polar": true, "nearest_neighbours_Å": {"Zn–S": 2.26, "Pu–S": 2.61, "Ba–S": 3.06}, "neighbours": {"Ba1": "8 S at 3.09 to 3.49 Å", "Ba2": "7 S at 3.06 to 3.37 Å [2 more S at 3.95 to 4.05 Å]", "Zn": "4 S (1 at 2.26, 2 at 2.40 and 1 at 2.49 Å) [ZnS₄, with angles of 100, 101, 116 and 118°]", "Pu": "6 S (1 at 2.61, 3 at 2.71 and 2 at 2.75 Å) [PuS₆ octahedron, angles 82 to 99°]", "S1": "2 Zn at 2.40 Å (118° apart), 1 Pu at 2.71 Å and 1 Ba at 3.49 Å", "S2": "2 Pu at 2.71 Å (99° apart) and 3 Ba (1 at 3.24 and 2 at 3.28 Å)", "S3": "1 Zn at 2.49 Å, 2 Pu at 2.75 Å and 3 Ba (1 at 3.37 and 2 at 3.45 Å)", "S4": "1 Pu at 2.61 Å and 4 Ba at 3.17 Å", "S5": "1 Zn at 2.26 Å and 4 Ba (2 at 3.06 and 2 at 3.09 Å)"}, "shortest_distances_of_other_pairs_Å": {"Zn–Pu": 3.47, "Ba–Zn": 3.87}, "lowest_mixture_of_other_formulas": [{"formula": "Ba2ZnS3", "space_group": "Pnma", "share_of_atoms": 0.5, "formation_energy_eV_per_atom": -1.981, "structure_is_from": "the Materials Project"}, {"formula": "BaPu2S5", "space_group": "P2_1/c", "share_of_atoms": 0.444, "formation_energy_eV_per_atom": -2.024, "structure_is_by_analogy": true}, {"formula": "ZnS", "space_group": "F-43m", "share_of_atoms": 0.056, "formation_energy_eV_per_atom": -0.973, "structure_is_from": "the Materials Project"}], "energy_above_that_mixture_meV_per_atom": 5}, "structure": {"cell": {"a": 4.121, "b": 17.729, "c": 12.725}, "sites": [["Ba", "4a", 0, 0.1123, 0], ["Ba", "4a", 0, 0.1245, 0.3664], ["Zn", "4a", 0, 0.4444, 0.2545], ["Pu", "4a", 0, 0.2008, 0.6692], ["S", "4a", 0, 0.0482, 0.6584], ["S", "4a", 0, 0.2936, 0.031], ["S", "4a", 0, 0.3103, 0.311], ["S", "4a", 0, 0.3477, 0.6807], ["S", "4a", 0, 0.5016, 0.4128]], "relaxed_in": "r²SCAN+rVV10", "before_relaxation": {"source": "a calculated one from the Alexandria database", "space_group": "Cmc2_1", "cell": {"a": 4.138, "b": 18.074, "c": 12.855}, "sites": [["Ba", "4a", 0, 0.1131, 0], ["Ba", "4a", 0, 0.1242, 0.368], ["Zn", "4a", 0, 0.4414, 0.2511], ["Pu", "4a", 0, 0.2026, 0.6698], ["S", "4a", 0, 0.0539, 0.6544], ["S", "4a", 0, 0.2926, 0.0334], ["S", "4a", 0, 0.3088, 0.3093], ["S", "4a", 0, 0.3477, 0.6812], ["S", "4a", 0, 0.4996, 0.4086]]}}, "notes_on_the_results": {"notes": ["Through its 8 S, Ba1 shares faces with 2 Ba, edges with 4 Ba, 2 Zn and 3 Pu, and corners with 4 Ba, 2 Zn and 3 Pu. Through its 7 S, Ba2 shares faces with 2 Ba, edges with 4 Ba and 3 Pu, and corners with 4 Ba, 3 Zn and 2 Pu. Through its 4 S, Zn shares edges with 2 Ba and 2 Pu, and corners with 5 Ba and 2 Zn (Zn–S–Zn 118°). Through its 6 S, Pu shares edges with 6 Ba, 2 Zn and 2 Pu, and corners with 5 Ba.", "The formation energy is relative to bcc Ba, hcp Zn, distorted δ-Pu (not its usual form, antiferromagnetic in r²SCAN+rVV10, unlike the real metal) and orthorhombic S₈.", "The band gap is indirect, from Γ to the zone-boundary point k = (0.5, 0.5, 0). Both edges of the gap belong to the majority spin. The least direct gap within one spin lies at the zone-boundary point k = (0.5, 0.5, 0). r²SCAN puts the filled 5f levels of plutonium too high and the empty ones too low, so the real gap may be much wider than r²SCAN's. Here k is in the reciprocal axes of the conventional cell."]}, "run_times": {"relaxation_and_ground_state": ["The learned potential PET-OMat, first guess at the structure, which DFT may not use (18 atoms): 7 s on 4 vCPUs (AMD EPYC).", "r²SCAN+rVV10 single point (18 atoms, 24 k-points, spin-polarised): 3.8 min on 4 vCPUs (Intel Xeon).", "r²SCAN+rVV10 single point, 13 runs (spin-polarised): from 32 s (18 atoms, 80 k-points, light settings) to 12 min (36 atoms, 60 k-points) on 16 vCPUs, summing to 47 min.", "r²SCAN+rVV10 relaxation, 2 runs (spin-polarised): 4.3 min (18 atoms, 81 k-points, 8 steps) and 17 min (36 atoms, 60 k-points, 7 steps) on 16 vCPUs.", "r²SCAN+rVV10 relaxation (36 atoms, 60 k-points, spin-polarised, 7 steps): 26 min on 32 vCPUs (Intel Xeon).", "r²SCAN+rVV10 single point with band energies, 3 runs (18 atoms, spin-polarised): from 2.3 min (24 k-points, bands at 14 k-points) to 3.9 min (120 k-points, bands at 70 k-points) on 16 vCPUs (Intel Xeon), summing to 8.7 min.", "r²SCAN+rVV10+SOC single point with band energies, 2 runs (18 atoms, 24 k-points): 8.0 min (bands at 14 k-points) and 26 min (with a search for the band edges over many further k-points) on 16 vCPUs (Intel Xeon).", "Together these used 43 vCPU-hours."]}}